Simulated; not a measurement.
{"formula": "LuCoC2", "space_group": "Amm2", "property": "sound speeds, the Debye temperature, and rough estimates of the thermal conductivity", "method": {"name": "Christoffel's equation for sound, starting from the crystal as relaxed in optB86b-vdW", "program": "VASP 6.6.1", "run_in": "optB86b-vdW", "by_quantity": ["Debye temperature, longitudinal speed of sound, transverse speed of sound: optB86b-vdW, from the elastic constants"], "in_general": "The elastic constants, from strained cells in the ground state's own method, give the speeds and the Debye temperature. Cahill's model gives the conductivity of a glass, and Slack's formula a rough one for the crystal, with no scattering calculated and the anharmonicity guessed from Poisson's ratio. In our test on 51 measured crystals, with r²SCAN's elastic constants, Slack's was typically off by a factor of 2.6, either way. The ground state's own program gives the stresses. Our own scripts fit the elastic constants to them, and apply the published formulas."}, "structure": {"cell": {"a": 3.41, "b": 4.46, "c": 5.921}, "sites": [["Lu", "2a", 0, 0, 0], ["Co", "2b", 0.5, 0, 0.3827], ["C", "4e", 0.5, 0.1549, 0.6934]], "relaxed_in": "optB86b-vdW", "starting_structure": "a calculated one from the Materials Project"}, "values": {"longitudinal_sound_speed_of_a_polycrystal_in_km/s": 5.84, "shear_sound_speed_of_a_polycrystal_in_km/s": 3.32, "Debye_mean_of_the_sound_speeds_in_km/s": 3.65, "highest_sound_speed_in_any_direction_in_km/s": 6.87, "lowest_sound_speed_in_any_direction_in_km/s": 3.04, "acoustic_impedance_of_a_polycrystal_in_MRayl": 55.5, "Debye_temperature_from_the_elastic_constants_in_K": 485, "least_lattice_thermal_conductivity_at_300_K_by_Cahill's_model_in_W/(m_K)": 1.17, "lattice_thermal_conductivity_at_300_K_by_Slack's_formula_in_W/(m_K)": null}, "notes_on_the_results": {"notes": ["Sound, from the elastic constants by VASP's optB86b-vdW: in a polycrystal 5.84 km/s lengthwise and 3.32 in shear, from a bulk modulus of 184 GPa, a shear modulus of 105 GPa and a density of 9.51 g/cm³. Its acoustic impedance is 55.5 MRayl.", "The three waves' speeds in km/s are 4.91, 3.10 and 3.08 along a; 6.78, 3.87 and 3.08 along b; 6.13, 3.87 and 3.10 along c. Over all directions they range from 3.04 to 6.87.", "Debye temperature: 485 K, from a mean speed of 3.65 km/s, which is over the single crystal's directions and weights the slowest waves most.", "Cahill's model gives 1.17 W/(m K) at 300 K for the conductivity that its lattice would have as a glass, which is roughly the least that it could have.", "In optB86b-vdW it is a metal, whose electrons carry and scatter heat, so Slack's estimate is left out."]}, "run_times": {"this_calculation": ["The learned potential PET-OMat, finite-difference Hessian to precondition DFT's relaxation, 6 runs (4 atoms): 8 to 9 s each on 4 vCPUs (Intel Xeon), summing to 49 s.", "VASP, optB86b-vdW relaxation in a fixed cell for the elastic constants, 6 runs (4 atoms, 8,800 k-points): from 47 min to 63 min (both of those: 3 steps) on 16 vCPUs, summing to 5.6 h.", "Together these used 90 vCPU-hours."]}}